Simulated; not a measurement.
{"formula": "Sc3CoC4", "space_group": "Immm", "property": "Bader charges", "method": {"name": "r²SCAN, with Bader's analysis of the density", "program": "our DFT code", "known_error": "In our tests on over 100 crystals, our DFT code's and VASP's mean charges of an element differed by 0.01 e in the median, and by about 0.3 e at most, in perchlorates, where our DFT code's match a calculation with all the electrons."}, "notes": ["A Bader charge is not an oxidation state: in a salt it's usually smaller, and in an alloy it also counts how the atoms share the space.", "Our own script averages the atoms' charges, and gives any maximum of the density on a bond between two like atoms of a non-metal or metalloid to those atoms.", "Electrons between the atoms, as in an electride, count as an atom's unless the density has a maximum there."], "caution": "The crystal's structure or ground state is in some doubt; see the notes after the results.", "structure": {"cell": {"a": 3.431, "b": 4.317, "c": 11.916}, "sites": [["Sc", "2a", 0, 0, 0], ["Sc", "4j", 0.5, 0, 0.3117], ["Co", "2c", 0.5, 0.5, 0], ["C", "8l", 0, 0.3322, 0.3766]], "relaxed_in": "r²SCAN", "starting_structure": "a measured one from the Crystallography Open Database"}, "values": {"mean_charges_e": {"Sc": 1.67, "Co": 0.12, "C": -1.28}, "mean_basin_volumes_Å3": {"Sc": 9.5, "Co": 12.0, "C": 12.0}}, "ground_state": {"method": "r²SCAN", "program": "our DFT code", "energy_above_hull_meV_per_atom": 0, "magnetic_order": "antiferromagnetic"}, "notes_on_the_results": {"notes": ["The remaining notes are on the crystal's structure and ground state.", "DFT often gives a metal weak moments that the real one lacks, so this one's may not be real."]}, "run_times": {"this_property": ["Our DFT code, r²SCAN single point with Bader charges (16 atoms, 576 k-points, spin-polarised): 65 s on 16 vCPUs (AMD EPYC)."]}}